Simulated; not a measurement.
{"formula": "Lu3Pd2Ga9", "space_group": "Immm", "property": "plasma frequency and Fermi velocity", "method": {"name": "r²SCAN", "program": "The DFT code and BoltzTraP2 26.3.1", "known_error": "In our tests on 28 metals, its plasma frequencies missed the measured ones by 13% in the median and were mostly too high, most of all in the magnets Fe and FeSn, at 1.7 and 2.6 times the measured."}, "notes": ["BoltzTraP2 interpolated the bands from 1031 irreducible k-points. The sums over the Fermi surface are at 300 K, without spin–orbit coupling. The plasma frequency is Drude's, unscreened. All electrons are taken to have one mean free path λ, which isn't calculated. Correlations that make electrons heavier are left out."], "values": {"plasma_frequency_eV": 2.88, "rms_fermi_velocity_1e5_m_per_s": 5.8, "resistivity_times_mean_free_path_1e-16_ohm_m2": 37.6, "lowest_plasma_frequency_eV": 2.64, "highest_plasma_frequency_eV": 3.19, "resistivity_times_mean_free_path_along_best_axis_1e-16_ohm_m2": 31.9, "resistivity_times_mean_free_path_along_worst_axis_1e-16_ohm_m2": 43.2}, "structure": {"cell": {"a": 4.21, "b": 9.376, "c": 12.306}, "sites": [["Lu", "2a", 0, 0, 0], ["Lu", "4i", 0, 0, 0.3002], ["Pd", "4h", 0, 0.1838, 0.5], ["Ga", "2d", 0.5, 0, 0.5], ["Ga", "8l", 0, 0.2825, 0.1386], ["Ga", "8l", 0, 0.368, 0.3449]], "relaxed_in": "r²SCAN", "starting_structure": "a calculated one from the Materials Project"}, "ground_state": {"method": "r²SCAN", "program": "dft", "energy_above_hull_meV_per_atom": 0, "magnetic_order": "none"}, "notes_on_the_results": {"notes": ["The plasma frequency is 3.19 eV along a, 2.79 along c and 2.64 along b, with a root mean square of 2.88. On their own k-mesh, these sums have 0.16 states per eV and atom at the Fermi level.", "The resistivity times λ is 31.9 × 10⁻¹⁶ Ω m² along a, 39.7 along b and 43.2 along c, with a harmonic mean of 37.6."]}, "run_times": {"this_property": ["r²SCAN single point with band energies, 7 runs (14 atoms, 288 k-points): from 14 s (bands at 60 k-points) to 64 s (bands at 1,031 k-points) on 16 vCPUs (AMD EPYC), summing to 4.2 min.", "BoltzTraP2, band interpolation and Boltzmann transport, 4 runs (14 atoms, 5 bands): from 4 s (60 irreducible k-points) to 10 s (1,031 irreducible k-points) on 4 vCPUs (AMD EPYC), summing to 23 s.", "Together these used 69 vCPU-minutes."]}}